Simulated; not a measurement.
{"formula": "BaAc2Mn2O7", "space_group": "I4/mmm", "property": "orbital make-up of the electronic states", "method": {"name": "r²SCAN+U (U = 1.7 eV on Mn), with Löwdin's projections of the states", "program": "our DFT code", "known_error": "In our tests on eleven compounds of Cr to Ni, VASP's U, which acts on other orbitals than our DFT code's, gave the d states 1 to 9 points more of the valence edge, in one made the lowest empty state another band's, and moved the d states' centre up by up to 0.4 eV and the anion's p down by up to 0.6 in the five where those were compared, while another choice of orbitals often changes a share by 10 to 60% of itself."}, "notes": ["Our DFT code projects the states on free atoms' orbitals, made orthogonal by Löwdin's method, and our own script averages over energy, so counts and shares are approximate.", "A shell's centre is the mean energy of the middle 80% of its filled states, over all its element's atoms, and its marks are the means around their 10% and 90% points. Its count includes its share of the bonds, so a formally empty shell has one too.", "What a shell has below the lowest energy that is counted, as in the 2s bands of N, O and F, is left out, so its count can be short.", "Energies are from the Fermi level, and states are counted down to −12 eV, or −17 for Ba 5p. A shell may have gaps between its marks, so its centre is a mean and needn't be a level. Weight in a distant band can pull a mark far out, and the centre too.", "The U lowers the filled states of the shell that it acts on and raises the empty ones, so these figures depend on its size.", "Densities of states are of both spins, and are converged to about 5%, except beside narrow peaks and in dips. Those at the Fermi level are averaged over about 0.1 eV, so beside a steep edge they take in its tail.", "The rest of the states lies in shells that aren't named, such as most elements' outer s, or in no orbital, as between the atoms. Most metals' empty p shells aren't projected on, so their neighbours' counts and shares take in part of that weight.", "The empty d shell of Ba is projected on for the shares, and not for the counts.", "The d shells of Ba and Ac are wide enough to take in part of the neighbours' states, so their weight in the filled states and at the Fermi level can be too high.", "The f shell of Ac is empty in the free atom, so its count is mixed in from other states, and its weight in the filled states and at the Fermi level depends much on the projection.", "These states are calculated without spin–orbit coupling, which would split Ba 5p.", "The remaining notes are on the crystal's structure and ground state.", "r²SCAN+U can choose the wrong magnetic order, or give one to a crystal that really has none."], "caution": "The crystal's structure or ground state is in some doubt; see the notes after the results.", "values": {"filled_shells": {"Ba 5p": {"electrons_per_atom": 5.9, "centre_eV": -12.1, "lower_mark_eV": -12.3, "upper_mark_eV": -10.7}, "Mn 3d": {"electrons_per_atom": 4.9, "centre_eV": -4.35, "lower_mark_eV": -6.2, "upper_mark_eV": -1.6}, "Ac 6d": {"electrons_per_atom": 1.1, "centre_eV": -4.04, "lower_mark_eV": -5.8, "upper_mark_eV": -2.7}, "Ac 5f": {"electrons_per_atom": 0.4, "centre_eV": -3.63, "lower_mark_eV": -5.9, "upper_mark_eV": -2.4}, "O 2p": {"electrons_per_atom": 4.9, "centre_eV": -3.66, "lower_mark_eV": -5.8, "upper_mark_eV": -2.2}}, "states_at_the_fermi_level_per_eV_per_atom": 0.085, "mean_states_per_eV_per_atom_in_ranges_from_the_fermi_level": {"−1.5 to 0 eV": 0.092, "−0.3 to 0 eV": 0.075, "0 to 0.3 eV": 0.11, "0 to 1.5 eV": 0.096}, "shares_at_the_fermi_level_percent": {"Mn 3d": 47, "O 2p": 44, "Ac 6d": 1, "Ac 5f": 1, "the rest": 7}, "states_at_the_fermi_level_per_eV_per_atom_of_its_element": {"Ba 5d": 0.002, "Mn 3d": 0.24, "Ac 6d": 0.005, "Ac 5f": 0.003, "O 2p": 0.064}}, "structure": {"cell": {"a": 3.973, "c": 21.353}, "sites": [["Ba", "2a", 0, 0, 0], ["Mn", "4e", 0, 0, 0.406], ["Ac", "4e", 0, 0, 0.1801], ["O", "2b", 0, 0, 0.5], ["O", "4e", 0, 0, 0.2984], ["O", "8g", 0, 0.5, 0.1015]], "relaxed_in": "r²SCAN+U (U = 1.7 eV on Mn)", "starting_structure": "a guess, made by putting other elements into another crystal's structure, and relaxing or resizing it with learned potentials"}, "ground_state": {"method": "r²SCAN+U", "program": "our DFT code", "energy_above_hull_meV_per_atom": 1, "magnetic_order": "ferromagnetic", "kind_of_order_is_decided_in_this_method": false}, "notes_on_the_results": {"notes": ["Within 1.5 eV of the Fermi level the density of states, per eV and atom and averaged over about 0.1 eV, is highest (0.16) at −0.95 eV. Within 1.5 eV of the Fermi level it is lowest (0.040) at the upper end of that range.", "The remaining notes are on the crystal's structure and ground state.", "The magnetic order is undecided, since the lowest states are too close to rank with confidence.", "The Mn ions lie on a symmetry axis and, by a rough count from the net moment, may have their d level partly filled, and no run started from a Jahn–Teller distortion that alternates from ion to ion. So r²SCAN+U could have missed a gap that needs such a distortion, or an order of the orbitals or charges.", "The electrons with a U may settle in several states, and this is the lowest that a search found in this cell.", "The crystal comes out as a metal with its U, which suits insulators: a U favours moments, and an order of charges or orbitals that would open a gap can be missed."]}, "run_times": {"this_property": ["Our DFT code, r²SCAN+U single point with density of states, 2 runs (12 atoms, 9×9×9 k-mesh, 17×17×17 k-mesh for the density of states, spin-polarised): 37 s to 2.2 min each on 16 vCPUs.", "Of these, the runs added for the analysis of the shells (methods run: r²SCAN+U) used 9.9 vCPU-minutes.", "Of these, the runs added for the analysis of the Fermi level (methods run: r²SCAN+U) used 35 vCPU-minutes.", "A calculation may also rest on runs that weren't added for it."]}}